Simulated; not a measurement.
{"formula": "C13H14N6O3", "space_group": "P-1", "property": "Bader charges", "method": {"name": "r²SCAN+rVV10, with Bader's analysis of the density", "program": "our DFT code", "known_error": "In our tests on over 100 crystals, our DFT code's and VASP's mean charges of an element differed by 0.01 e in the median, and by about 0.3 e at most, in perchlorates, where our DFT code's match a calculation with all the electrons."}, "notes": ["Sites are numbered by element in the order of the structure's list, and are given only where an element's atoms differ by 0.05 e or more.", "A Bader charge is not an oxidation state: in a salt it's usually smaller, and in an alloy it also counts how the atoms share the space.", "Our own script averages the atoms' charges, and gives any maximum of the density on a bond between two like atoms of a non-metal or metalloid to those atoms.", "The remaining notes are on the crystal's structure and ground state.", "In a crystal of molecules, the gap in r²SCAN+rVV10 was typically 35 to 45% narrower than by G₀W₀ in our tests."], "values": {"mean_charges_e": {"C": 0.28, "H": 0.05, "O": -1.18, "N": -0.13}, "charges_of_unlike_sites_e": {"C1": 1.73, "C2": 0.71, "C3": -0.04, "C4": 0.0, "C5": 1.04, "C6": -0.03, "C7": -0.03, "C8": -0.02, "C9": -0.01, "C10": -0.02, "C11": 0.4, "C12": -0.02, "C13": -0.02, "H1": 0.08, "H2": 0.06, "H3": 0.02, "H4": 0.06, "H5": 0.06, "H6": 0.09, "H7": 0.08, "H8": 0.04, "H9": 0.03, "H10": 0.03, "H11": 0.02, "H12": 0.03, "H13": 0.04, "H14": 0.04, "O1": -1.22, "O2": -1.14, "O3": -1.17, "N1": 0.14, "N2": -0.17, "N3": -0.37, "N4": -0.4, "N5": -0.16, "N6": 0.14}, "mean_basin_volumes_Å3": {"C": 9.3, "H": 6.8, "O": 16.0, "N": 13.8}}, "structure": {"cell": {"a": 8.251, "b": 9.223, "c": 10.498, "alpha": 104.24, "beta": 91.92, "gamma": 110.88}, "sites": [["C", "2i", 0.0038, 0.2417, 0.4032], ["C", "2i", 0.1765, 0.217, 0.3734], ["C", "2i", 0.2001, 0.4918, 0.264], ["C", "2i", 0.2119, 0.6213, 0.2154], ["C", "2i", 0.2103, 0.2144, 0.2273], ["C", "2i", 0.2228, 0.357, 0.1828], ["C", "2i", 0.2457, 0.6182, 0.0861], ["C", "2i", 0.2577, 0.3551, 0.0528], ["C", "2i", 0.2692, 0.485, 0.0048], ["C", "2i", 0.2812, 0.6831, 0.7223], ["C", "2i", 0.2961, 0.8485, 0.7127], ["C", "2i", 0.3815, 0.9786, 0.8413], ["C", "2i", 0.3863, 0.8946, 0.5972], ["H", "2i", 0.1749, 0.499, 0.3655], ["H", "2i", 0.1948, 0.7247, 0.2794], ["H", "2i", 0.2091, 0.6534, 0.8037], ["H", "2i", 0.2143, 0.5895, 0.6309], ["H", "2i", 0.2533, 0.7199, 0.0489], ["H", "2i", 0.2739, 0.2499, 0.9906], ["H", "2i", 0.2953, 0.4813, 0.904], ["H", "2i", 0.305, 0.955, 0.9219], ["H", "2i", 0.3368, 0.7978, 0.5053], ["H", "2i", 0.3706, 1.0024, 0.583], ["H", "2i", 0.3937, 0.0967, 0.8303], ["H", "2i", 0.4125, 0.6841, 0.7418], ["H", "2i", 0.5121, 0.9812, 0.8662], ["H", "2i", 0.526, 0.9227, 0.621], ["O", "2i", 0.0132, 0.6765, 0.4931], ["O", "2i", 0.1141, 0.8477, 0.7012], ["O", "2i", 0.2261, 0.0954, 0.1575], ["N", "2i", 0.0485, 0.1772, 0.7426], ["N", "2i", 0.0486, 0.9418, 0.3214], ["N", "2i", 0.1582, 0.0625, 0.4004], ["N", "2i", 0.3297, 0.3439, 0.4557], ["N", "2i", 0.352, 0.3412, 0.5719], ["N", "2i", 0.3943, 0.3538, 0.6788]], "relaxed_in": "r²SCAN+rVV10", "starting_structure": "a measured one from the Crystallography Open Database"}, "ground_state": {"method": "r²SCAN+rVV10", "program": "our DFT code", "energy_above_hull_meV_per_atom": 344, "magnetic_order": "none"}, "notes_on_the_results": {"notes": ["The basins leave out 3% of the cell, where the density is under 0.001 electrons per bohr³.", "The remaining notes are on the crystal's structure and ground state.", "Its volume ends 6% smaller than in the measured structure from which it began. The calculation leaves out thermal and zero-point expansion."]}, "run_times": {"this_property": ["Our DFT code, r²SCAN+rVV10 single point with Bader charges (72 atoms, 60 k-points): 66 s on 16 vCPUs (Intel Xeon)."]}}